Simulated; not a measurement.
{"material": "AlN with Mg on 16.7% of the cation sites and Hf on 16.7% of the cation sites, as a (0001) film at +3% biaxial strain", "wanted": "its permittivity, stiffness and piezoelectric constants", "series": ["AlN with 8 Mg on cation sites and 8 X on cation sites, in a cell of 48 formula units, as a film at +3% strain: the element X changes", "AlN with n Mg on cation sites and n Hf on cation sites, in a cell of 48 formula units, as a film at +3% strain: the number n changes", "AlN with 8 Mg on cation sites and 8 Hf on cation sites, in a cell of 48 formula units, as a film: the strain changes", "AlN with 8 X on cation sites and 8 Hf on cation sites, in a cell of 48 formula units, as a film at +3% strain: the element X changes"], "method": "Plane-wave PAW DFT in our DFT code, at 0 K, in a neutral periodic cell of 48 formula units, Al32Mg8Hf8N48, with a smooth cutoff centred at 570 eV (510 in HSE06). Structures were searched with the learned potential PET-MAD, and relaxed on the forces of r²SCAN+rVV10. The cations are in one fixed quasi-random arrangement. The film is a bulk cell with no surfaces, whose plane is held at this strain from the same composition's stress-free wurtzite phase (positive is tensile). Its height is free. Values in r²SCAN, PBEsol and LDA are each relaxed again in that functional, on its own lattice. Gaps are between the last filled and the first empty level on four k-points that include Γ, after a search for lower electronic states, and HSE06's are on the r²SCAN+rVV10 structures. Optical permittivities and Born charges are by perturbation theory, on k-points that our DFT code refines. The ions' harmonic response, the stiffness and the Berry phases are by finite differences on the k-point (¼, ¼, ¼).", "definitions": "Permittivities are relative and at fixed strain, stiffnesses are at fixed field, and piezoelectric constants are the proper ones. All are those of one domain, with no part from moving walls, hopping defects or a change of phase. Axis 3 is c, from a cation to the anion that it bonds along c, and the tensors are averaged about it. d33f = e33/C33 and e31f = e31 − e33·C13/C33 are a clamped film's, kt² = e33²/(e33² + ε₀·ε33·C33), and the sound speed is the longitudinal one at open circuit. Stiffnesses are the slopes of the stress in the strained state, and C13 is that of σ3. The effective polar frequency is that at which one vibration with all the Born charges' strength would give the ions' part of the permittivity. The shifts are means along axis 3, for a field or a strain along it, and linearity is tested only there. Coordinations are Hoppe's effective ones.", "known_errors": ["Mean errors of r²SCAN+rVV10 against measurements at room temperature, with marks that were set beforehand: undoped wurtzites' stiffness, 5% on 15 values (mark 10%); undoped wurtzites' piezoelectric constants, 17% on 6 values (mark 20%); undoped wurtzites' static permittivity, 8% on 5 values (mark 15%); AlScN's stiffness, 5% on 14 values (mark 10%) and 8% on 6 changes with doping (mark 50%); AlScN's piezoelectric constants e, 10% on 11 values (mark 20%) and 22% on 2 changes with doping (mark 50%); AlScN's piezoelectric constants d, 13% on 7 values (mark 30%); d33 in wurtzite alloys other than AlScN, 57% on 4 values (mark 30%), which misses; their gain in d33, 37% on 6 changes with doping (mark 50%); AlN alloys' coupling, 36% on 7 values (mark 30%) and 65% on 2 changes with doping (mark 50%), which misses; AlN alloys' sound speed, 6% on 5 values (mark 7%) and 20% on 3 changes with doping (mark 50%); AlN alloys' static permittivity, 19% on 8 values (mark 20%); wurtzites' optical permittivity, 12% on 11 values (mark 10%) and 37% on 5 changes with doping (mark 50%), which misses.", "For AlN and its alloys alone, the sizes were off by these amounts: static permittivity −35 to +15% (9 values); constants e −13 to +24% (14 values); constants d −22 to +28% (9 values); coupling −4 to +94% (7 values); stiffness −16 to +14% (19 values); optical permittivity −6 to −3% (3 values).", "Most alloys' measured values are films' or resonators', and laboratories differ by up to about half, so that error may not all be the method's. Strained films, GaN's piezoelectric constants and hosts other than AlN, GaN and ZnO weren't checked against measurements.", "Against denser k-meshes, in three alloys, the semilocal permittivities, stiffnesses and e33 moved by 0.2% at most, and the shears' e by under 2%.", "In 8 polar cells VASP, along our DFT code's patterns of shifts, differed on average by 12.6% in the ions' part of ε33, 1.2% in e33 and 0.3% in C33.", "In 12 nitride alloys, the standard deviation between two or three quasi-random arrangements was 0 to 8% in e33, 1 to 12% in d33f and 0 to 5% in ε33."], "phases": {"wurtzite": {"static_permittivity_33": {"r²SCAN+rVV10": 14.5, "r²SCAN": 14.32, "PBEsol": 16.02, "LDA": 15.86}, "static_permittivity_11": {"r²SCAN+rVV10": 9.37, "r²SCAN": 9.43, "PBEsol": 9.94, "LDA": 9.71}, "optical_permittivity_33": {"r²SCAN+rVV10": 5.11, "r²SCAN": 5.08, "PBEsol": 5.66, "LDA": 5.58}, "optical_permittivity_11": {"r²SCAN+rVV10": 4.83, "r²SCAN": 4.8, "PBEsol": 5.27, "LDA": 5.2}, "e33_C_per_m2": {"r²SCAN+rVV10": 3.51, "r²SCAN": 3.4, "PBEsol": 3.76, "LDA": 3.91}, "e31_C_per_m2": {"r²SCAN+rVV10": -0.62, "r²SCAN": -0.57, "PBEsol": -0.68, "LDA": -0.73}, "e15_C_per_m2": {"r²SCAN+rVV10": -0.09, "r²SCAN": -0.07, "PBEsol": -0.11, "LDA": -0.12}, "d33f_pm_per_V": {"r²SCAN+rVV10": 23.07, "r²SCAN": 21.89, "PBEsol": 29.12, "LDA": 29.41}, "e31f_C_per_m2": {"r²SCAN+rVV10": -3.44, "r²SCAN": -3.16, "PBEsol": -4.22, "LDA": -4.57}, "thickness_coupling_kt2_percent": {"r²SCAN+rVV10": 38.7, "r²SCAN": 37.0, "PBEsol": 43.6, "LDA": 45.0}, "C33_GPa": {"r²SCAN+rVV10": 152, "r²SCAN": 155, "PBEsol": 129, "LDA": 133}, "C11_GPa": {"r²SCAN+rVV10": 283, "r²SCAN": 281, "PBEsol": 268, "LDA": 283}, "C12_GPa": {"r²SCAN+rVV10": 119, "r²SCAN": 114, "PBEsol": 120, "LDA": 129}, "C13_GPa": {"r²SCAN+rVV10": 122, "r²SCAN": 118, "PBEsol": 122, "LDA": 130}, "C44_GPa": {"r²SCAN+rVV10": 120, "r²SCAN": 119, "PBEsol": 112, "LDA": 118}, "sound_speed_along_c_km_per_s": {"r²SCAN+rVV10": 7.28, "r²SCAN": 7.27, "PBEsol": 6.99, "LDA": 7.08}, "gap_eV": {"r²SCAN+rVV10": 2.38, "r²SCAN": 2.43, "PBEsol": 1.94, "LDA": 1.85, "HSE06": 3.18}, "lattice_constants_A": {"r²SCAN+rVV10": [3.333, 4.844], "r²SCAN": [3.337, 4.865], "PBEsol": [3.341, 4.823], "LDA": [3.315, 4.768]}, "what_explains_them_in_r²SCAN+rVV10": {"c_over_a": 1.454, "mean_u": 0.4075, "least_and_most_buckling_of_a_column_A": [0.24, 0.56], "volume_per_cation_site_A3": 23.3, "density_g_per_cm3": 4.689, "by_element": {"Al": {"coordination": 3.9, "bond_A": 1.922, "bader_charge_e": 2.49, "born_charge_11_33_e": [2.62, 2.82], "shift_against_N_pm_per_MV_per_cm": 0.32, "shift_against_N_pm_per_percent_of_strain": 1.48}, "Mg": {"coordination": 4.0, "bond_A": 2.092, "bader_charge_e": 1.7, "born_charge_11_33_e": [1.83, 2.07], "shift_against_N_pm_per_MV_per_cm": 0.45, "shift_against_N_pm_per_percent_of_strain": 2.22}, "Hf": {"coordination": 4.1, "bond_A": 2.071, "bader_charge_e": 2.35, "born_charge_11_33_e": [3.55, 4.31], "shift_against_N_pm_per_MV_per_cm": 0.6, "shift_against_N_pm_per_percent_of_strain": 2.56}, "N": {"coordination": 3.8, "bond_A": 1.963, "bader_charge_e": -2.34, "born_charge_11_33_e": [-2.64, -2.94]}}, "mean_stress_in_the_plane_GPa": 8.2, "effective_polar_frequency_11_33_per_cm": [578, 445], "ions'_part_of_the_permittivity_33": {"linear": 9.38, "between fields of ±1 MV/cm": 9.37}, "with_the_ions_clamped": {"e33_C_per_m2": -0.23, "C33_GPa": 353}, "ions'_part_of_e33_C_per_m2": {"linear": 3.74, "between strains of ±0.5%": 3.75}}}}, "changes": {"from": "AlN with Mg on 16.7% of the cation sites and Hf on 16.7% of the cation sites, as a (0001) film at 0% biaxial strain", "the wurtzite phase's static permittivity along c": {"r²SCAN+rVV10": 2.56, "r²SCAN": 2.42, "PBEsol": 3.23, "LDA": 3.25, "methods_agree_on_the_sign": "yes"}, "the wurtzite phase's e33, in C/m²": {"r²SCAN+rVV10": 1.14, "r²SCAN": 1.12, "PBEsol": 1.31, "LDA": 1.33, "methods_agree_on_the_sign": "yes"}, "the wurtzite phase's d33 with its plane clamped, in pm/V": {"r²SCAN+rVV10": 12.85, "r²SCAN": 12.14, "PBEsol": 17.39, "LDA": 17.45, "methods_agree_on_the_sign": "yes"}, "the wurtzite phase's thickness coupling kt², in %": {"r²SCAN+rVV10": 20.1, "r²SCAN": 19.6, "PBEsol": 23.3, "LDA": 23.3, "methods_agree_on_the_sign": "yes"}, "the wurtzite phase's C33, in GPa": {"r²SCAN+rVV10": -80, "r²SCAN": -79, "PBEsol": -80, "LDA": -83, "methods_agree_on_the_sign": "yes"}}, "r²SCAN+rVV10_structure_of_the_wurtzite_phase": {"cell_A": [[9.999, 0.0, 0.0], [0.0, 11.546, 0.0], [0.0, 0.0, 9.689]], "fractional_positions": {"Al": "0.9941 0.0084 0.0018; 0.1664 0.2402 0.0052; 0.0022 0.1606 0.2538; 0.9927 0.0056 0.5048; 0.1590 0.2504 0.5043; 0.9982 0.1703 0.7525; 0.1686 0.4083 0.7506; 0.9942 0.6731 0.2571; 0.1618 0.9305 0.2535; 0.9945 0.4954 0.5157; 0.9877 0.6695 0.7472; 0.1648 0.9333 0.7530; 0.3310 0.1670 0.2593; 0.5054 0.4028 0.2558; 0.5067 0.2450 0.5153; 0.3386 0.4935 0.0079; 0.5054 0.7539 0.9923; 0.5054 0.9266 0.2590; 0.5142 0.7558 0.5110; 0.4996 0.9146 0.7523; 0.8330 0.2385 0.9992; 0.6659 0.1580 0.2564; 0.6700 0.9968 0.5036; 0.8322 0.2432 0.5068; 0.6726 0.1604 0.7496; 0.8256 0.4097 0.7516; 0.6578 0.4981 0.9934; 0.8348 0.9245 0.2557; 0.6730 0.5013 0.5119; 0.8283 0.7556 0.5059; 0.6717 0.6682 0.7592; 0.8359 0.9243 0.7551", "Mg": "0.1629 0.4070 0.2430; 0.3378 0.0012 0.9992; 0.3385 0.0024 0.4910; 0.3287 0.1605 0.7365; 0.5038 0.4177 0.7408; 0.3432 0.6640 0.7533; 0.6691 0.9951 0.9972; 0.8304 0.7632 0.9927", "Hf": "0.9985 0.4968 0.9793; 0.1601 0.7609 0.9797; 0.1629 0.7573 0.5074; 0.4998 0.2485 0.9797; 0.3359 0.6711 0.2288; 0.3311 0.4918 0.4897; 0.8338 0.4094 0.2452; 0.6722 0.6697 0.2355", "N": "0.9975 0.0030 0.2003; 0.1627 0.2339 0.1998; 0.9947 0.1671 0.4492; 0.1472 0.4153 0.4562; 0.9992 0.0081 0.6981; 0.1487 0.2551 0.6971; 0.9989 0.1721 0.9494; 0.1789 0.4106 0.9556; 0.9930 0.5151 0.1929; 0.1534 0.7587 0.2056; 0.9898 0.6604 0.4583; 0.1457 0.9214 0.4474; 0.9953 0.4981 0.7183; 0.1529 0.7571 0.7204; 0.9940 0.6669 0.9409; 0.1529 0.9312 0.9494; 0.3344 0.0009 0.2260; 0.5041 0.2444 0.2028; 0.3334 0.1901 0.4555; 0.5189 0.4108 0.4552; 0.3330 0.9821 0.7022; 0.5158 0.2424 0.7093; 0.3238 0.1725 0.9525; 0.4971 0.4261 0.9557; 0.3478 0.4923 0.2138; 0.5051 0.7651 0.1951; 0.3439 0.6745 0.4498; 0.5189 0.9083 0.4508; 0.3189 0.4941 0.6949; 0.5175 0.7491 0.7025; 0.3382 0.6612 0.9826; 0.5005 0.9045 0.9443; 0.6694 0.0001 0.2135; 0.8338 0.2361 0.1984; 0.6694 0.1648 0.4533; 0.8337 0.4147 0.4579; 0.6705 0.9988 0.6997; 0.8336 0.2497 0.7006; 0.6786 0.1674 0.9439; 0.8190 0.4068 0.9564; 0.6586 0.4900 0.1955; 0.8432 0.7604 0.2115; 0.6704 0.6635 0.4502; 0.8359 0.9172 0.4542; 0.6832 0.5088 0.7040; 0.8313 0.7536 0.7027; 0.6600 0.6595 0.9622; 0.8479 0.9278 0.9438"}}, "run_times": ["one phase's search with PET-MAD, and its r²SCAN+rVV10 relaxations in our DFT code, 2 runs (96 atoms): 214 to 272 s each on 8 vCPUs (AMD EPYC).", "one phase's r²SCAN+rVV10 relaxations in our DFT code as a clamped film, with starts and steps from PET-MAD (96 atoms): 141 s on 8 vCPUs (AMD EPYC).", "r²SCAN+rVV10 relaxations and responses to fields and strains, for 1 phase, in our DFT code (96 atoms): 993 s on 16 vCPUs (AMD EPYC).", "the phases relaxed again in r²SCAN, in our DFT code, with steps from PET-MAD (96 atoms): 115 s on 8 vCPUs (Intel Xeon).", "r²SCAN relaxations and responses to fields and strains, for 1 phase, in our DFT code (96 atoms): 570 s on 16 vCPUs (AMD EPYC).", "the phases relaxed again in PBEsol, in our DFT code, with steps from PET-MAD (96 atoms): 194 s on 8 vCPUs (Intel Xeon).", "PBEsol relaxations and responses to fields and strains, for 1 phase, in our DFT code (96 atoms): 330 s on 16 vCPUs (AMD EPYC).", "the phases relaxed again in LDA, in our DFT code, with steps from PET-MAD (96 atoms): 147 s on 8 vCPUs (Intel Xeon).", "LDA relaxations and responses to fields and strains, for 1 phase, in our DFT code (96 atoms): 431 s on 16 vCPUs (Intel Xeon).", "HSE06 single points in our DFT code, with a search for lower electronic states (96 atoms): 12 s on one H100."]}